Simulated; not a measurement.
{"formula": "BaAgScS3", "space_group": "Cmcm", "property": "effective masses", "method": {"name": "r²SCAN without spin–orbit coupling or phonons, as the bare bands' conductivity masses, averaged over each edge's carriers at 300 K", "program": "The DFT code and BoltzTraP2 26.3.1", "known_error": "In our tests against HSE06 with spin–orbit coupling, r²SCAN's mean masses were 8% off for the electrons of 12 semiconductors and 13% off for the holes of nine, which were mostly too light."}, "notes": ["A carrier's mass is the harmonic mean over directions.", "The distance to the next band is the least at one k-point, among the states within 0.1 eV of the edge.", "Coordinates of k are in the reciprocal axes of the conventional cell.", "The remaining notes are on the crystal's structure and ground state.", "r²SCAN puts Cu's and Ag's filled d levels too high, so such a compound's gap is typically 0.6 to 1.1 eV too narrow, and can close."], "structure": {"cell": {"a": 4.013, "b": 13.612, "c": 10.043}, "sites": [["Ag", "4c", 0, 0.4639, 0.25], ["Ba", "4c", 0, 0.7459, 0.25], ["Sc", "4a", 0, 0, 0], ["S", "4c", 0, 0.0724, 0.25], ["S", "8f", 0, 0.3714, 0.0402]], "relaxed_in": "r²SCAN", "starting_structure": "a calculated one from the Open Quantum Materials Database"}, "values": {"electron_mass_mₑ": 0.99, "electron_masses_by_direction_mₑ": {"along a": 0.51, "along b": 1.8, "along c": 1.9}, "electron_density_of_states_mass_mₑ": 1.1, "effective_density_of_conduction_states_at_300_K_per_cm3": 3e+19, "conduction_bottom_at": "zone-boundary point k = (0, 1, 0)", "distance_to_the_next_conduction_band_eV": 0.09, "hole_mass_mₑ": 0.86, "hole_masses_by_direction_mₑ": {"along a": 0.46, "along c": 1.1, "along b": 2.4}, "hole_density_of_states_mass_mₑ": 0.97, "effective_density_of_valence_states_at_300_K_per_cm3": 2.4e+19, "valence_top_at": "Γ", "distance_to_the_next_valence_band_eV": 0.05}, "ground_state": {"method": "r²SCAN", "program": "dft", "energy_above_hull_meV_per_atom": 47, "magnetic_order": "none"}, "run_times": {"this_property": ["r²SCAN single point with band energies (12 atoms, 48 k-points, bands at 48 k-points): 14 s on 4 vCPUs (AMD EPYC).", "r²SCAN single point with band energies, 5 runs (12 atoms, 48 k-points): from 8 s (bands at 91 k-points) to 31 s (bands at 253 k-points) on 16 vCPUs, summing to 93 s.", "BoltzTraP2, band interpolation and Boltzmann transport (12 atoms, 6 bands, 518 irreducible k-points): 14 s on 4 vCPUs (AMD EPYC).", "Together these used 27 vCPU-minutes."]}}